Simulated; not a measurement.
{"conductor": "NiAl (CsCl type)", "space_group": "Pm-3m (221)", "shape": "a free-standing wire along [111]", "atoms_in_the_bare_cut's_repeat": "Al3Ni3", "nominal_diameter_nm_at_r²SCAN's_lattice": 0.42, "series": ["The wires of NiAl (CsCl type) along [111]"], "about": "The ballistic conductance counts the channels that are open along the current, with the atoms at rest. It's the most that this perfect periodic structure could pass, with ideal contacts, and isn't a resistivity: a real line conducts far less once it's longer than a mean free path, and roughness can scatter its surface's states most.", "method": "Plane-wave PAW DFT in VASP, in r²SCAN, PBEsol and RPBE, at 450 eV, with the datasets Al and Ni, about 11 Å of vacuum and no dipole correction. The structure is r²SCAN's, and in PBEsol and RPBE it's scaled evenly to that method's own bulk volume, without being relaxed again. The self-consistent run, which gives the work function, has a Gaussian smearing of 0.06 eV, and k-points that span 60 Å or more. In its fixed potential we took the bands and their slopes at 58 k-points in r²SCAN, on a mesh that is 6 times as fine near the Fermi level. Our own script then continued each level linearly across its cell of that mesh, found the chemical potential at 300 K, and averaged the number of open channels over the electrons' energies. The bulk's values are calculated likewise, along the same direction. The nominal diameter and cross-section are those of a cylinder that holds the conductor's atoms at the bulk's mean volume for an atom. The excess energy is at 0 K, over as much of the bulk crystal as its atoms make. 1 fΩ m² is 10⁻¹⁵ Ω m², and one quantum is 77.5 µS.", "structure_found_by": "Of the round cuts of about this diameter through the crystal, we took the one that breaks the fewest bonds for its girth and keeps near the formula, by a count of bonds and not by DFT. It keeps r²SCAN's bulk lattice along its axis, in the shortest repeat. PBEsol relaxed all its atoms, both as cut and from a shaken start with no symmetry. The shaken one ended no lower, to within 4 meV, so r²SCAN then relaxed the other. Longer repeats and other packings weren't searched, so it needn't be the lowest form, and a real wire might reconstruct or break up. r²SCAN's relaxation has 0.1 eV of smearing, and k-points that span 40 Å or more. With those it also tried a start with parallel moments and one with mixed signs. No moment of 0.1 μB stayed that lowers the cell by 3 meV, so the final runs start with no spin. r²SCAN was also searched again with its final run's settings, from parallel and mixed moments, and the lowest settled state is taken if it's over 3 meV lower, in that method alone and with no further relaxation.", "tests": "Our sums gave free electrons' exact conductance within 1% in one, two and three dimensions, but they can miscount at a node or a small gap, usually upwards, unless the mesh there is very fine. Several metals' bulk conductances are within about 1% of those that a second code, our DFT code, gave by another method, and CoSi's and CuAl2's within 3%. A finer mesh moved most tested bulks' by at most about 1%. In six wires, of Cu, Ru, Mo, NiAl, CoSi and NbAs, a cutoff of 600 eV, 5 Å more vacuum or denser k-points in the self-consistent run moved r²SCAN's conductance by at most 1.3%, its excess energy by 0.2% and its work function by 0.09 eV (2%). Two other settings matter more. ", "lab_check": "The conductance hasn't been checked against measurements. The work functions missed our check, on 24 clean faces of ten elements, in films of 1.5 nm or more, against Derry, Kern and Worth's recommended values (as arXiv:1902.07811 quotes them). On average r²SCAN's were 0.28 eV (5.9%) off, PBEsol's 0.20 eV (4.2%) and RPBE's 0.41 eV (8.7%), mostly too low, where our mark was 5%. Their changes between faces were 38 to 43% off, against a mark of 35%, though about 89% had the right sign.", "results": {"r²SCAN": {"ballistic_conductance_along": {"[111]": {"in_quanta_of_2e2_over_h": 3.01, "per_area_of_the_cross_section_per_fOhm_m2": 1.65, "the_bulk's_per_fOhm_m2": 1.08, "over_the_bulk's": 1.52, "quanta_with_the_chemical_potential_shifted_by_eV": {"-0.2": 2.15, "-0.1": 2.9, "+0.1": 3.42, "+0.2": 3.97}, "conductivity_over_the_bulk's_if_all_states_had_one_lifetime": 1.63}}, "density_of_states_at_the_chemical_potential_per_eV_and_atom_of_the_conductor": 0.527, "the_bulk's_density_of_states": 0.391, "work_function_eV": 4.22, "excess_energy_eV_per_atom": 1.587, "excess_energy_per_nominal_surface_J_m2": 2.31}, "PBEsol": {"lengths_scaled_by": 1.0003, "ballistic_conductance_along": {"[111]": {"in_quanta_of_2e2_over_h": 3.17, "per_area_of_the_cross_section_per_fOhm_m2": 1.73, "the_bulk's_per_fOhm_m2": 1.08, "over_the_bulk's": 1.6, "quanta_with_the_chemical_potential_shifted_by_eV": {"-0.2": 2.05, "-0.1": 2.73, "+0.1": 3.91, "+0.2": 4.0}, "conductivity_over_the_bulk's_if_all_states_had_one_lifetime": 1.59}}, "density_of_states_at_the_chemical_potential_per_eV_and_atom_of_the_conductor": 0.744, "the_bulk's_density_of_states": 0.401, "work_function_eV": 4.2, "excess_energy_eV_per_atom": 1.6, "excess_energy_per_nominal_surface_J_m2": 2.32}, "RPBE": {"lengths_scaled_by": 1.0186, "ballistic_conductance_along": {"[111]": {"in_quanta_of_2e2_over_h": 3.08, "per_area_of_the_cross_section_per_fOhm_m2": 1.62, "the_bulk's_per_fOhm_m2": 1.05, "over_the_bulk's": 1.55, "quanta_with_the_chemical_potential_shifted_by_eV": {"-0.2": 2.05, "-0.1": 2.74, "+0.1": 3.81, "+0.2": 3.96}, "conductivity_over_the_bulk's_if_all_states_had_one_lifetime": 1.58}}, "density_of_states_at_the_chemical_potential_per_eV_and_atom_of_the_conductor": 0.679, "the_bulk's_density_of_states": 0.425, "work_function_eV": 4.07, "excess_energy_eV_per_atom": 1.304, "excess_energy_per_nominal_surface_J_m2": 1.83}}, "agreement_on_the_conductance_per_area": {"[111]": {"range_across_methods_as_percent_of_their_mean": 7, "it_is": "above the bulk's in every method"}}, "inside_the_wire": {"about": "In r²SCAN. The shares of the conductance along [111] weigh each state by its projections on the atoms' spheres, which favour d orbitals.", "a_bond_joins_atoms_of_the_ideal_cut_within_A": 2.97, "percent_of_the_bulk's_bonds_lost": 57, "mean_change_in_a_bond's_length_percent": -3.6, "widest_distance_across_between_nuclei_A": 2.4, "percent_of_atoms_that_lost_a_bond": 100, "percent_of_the_conductance_on_those": 100}, "structure_in_r²SCAN": {"repeat_A": [[4.9564, 0.0, 0.0]], "currents'_directions": {"[111]": [1.0, 0.0, 0.0]}, "atoms_A": [["Ni", 0.0, 3.425, 4.844], ["Al", 2.478, 3.425, 4.533], ["Ni", 3.301, 4.366, 6.476], ["Ni", 1.655, 2.484, 6.477], ["Al", 0.823, 4.635, 6.632], ["Al", 4.134, 2.214, 6.632]]}, "run_times": ["r²SCAN relaxation of a bulk crystal, in VASP, 2 runs (2 atoms): 11 to 27 s each on 16 vCPUs (AMD EPYC).", "r²SCAN bands of a bulk crystal, in VASP (2 atoms): 209 s on 16 vCPUs (AMD EPYC).", "PBEsol relaxation of a bulk crystal, in VASP, 2 runs (2 atoms): 7 to 8 s each on 16 vCPUs (AMD EPYC).", "PBEsol bands of a bulk crystal, in VASP (2 atoms): 84 s on 16 vCPUs (AMD EPYC).", "RPBE relaxation of a bulk crystal, in VASP, 2 runs (2 atoms): 8 to 10 s each on 16 vCPUs (AMD EPYC).", "RPBE bands of a bulk crystal, in VASP (2 atoms): 85 s on 16 vCPUs (AMD EPYC).", "PBEsol relaxation of a wire, in VASP, 2 runs (6 atoms): 42 to 49 s each on 16 vCPUs (AMD EPYC).", "r²SCAN relaxation of a wire, in VASP (6 atoms): 110 s on 16 vCPUs (Intel Xeon).", "r²SCAN single point of a wire, in VASP, 4 runs (6 atoms): 130 to 250 s each on 16 vCPUs (AMD EPYC).", "r²SCAN bands of a wire, in VASP (6 atoms): 221 s on 16 vCPUs (AMD EPYC).", "r²SCAN single point of a bulk crystal, in VASP (2 atoms): 45 s on 16 vCPUs (AMD EPYC).", "PBEsol bands of a wire, in VASP (6 atoms): 110 s on 16 vCPUs (AMD EPYC).", "PBEsol single point of a bulk crystal, in VASP (2 atoms): 23 s on 16 vCPUs (Intel Xeon).", "RPBE bands of a wire, in VASP (6 atoms): 140 s on 16 vCPUs (AMD EPYC).", "RPBE single point of a bulk crystal, in VASP (2 atoms): 45 s on 16 vCPUs (AMD EPYC)."]}